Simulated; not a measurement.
{"formula": "Zr3Pd2Zn9", "space_group": "Immm", "property": "electric field gradients and quadrupole couplings", "method": {"name": "r²SCAN", "program": "our DFT code", "known_error": "In our tests on 74 crystals, 83 quadrupole couplings of various elements lay typically 10% from the measured ones, and within 25% four times in five, though small ones can be far off."}, "notes": ["The gradients are for atoms at rest. Vzz is the tensor's principal value of largest size. A coupling is the size of eQVzz/h, for the isotope's tabulated quadrupole moment Q (Stone, IAEA, INDC(NDS)-0833, 2021). A site's number counts its element's sites in the structure's order.", "The gradient at Pd is what is left of large parts that cancel. In our repeats of gradients over 0.3 × 10²¹ V/m² that passed our other checks, our DFT code's and VASP's sizes differed by over a quarter at 3 of 36 sites of Pd and 12 of 55 of Pt."], "caution": "Some of these results are doubtful; see the notes after them.", "values": {"sites": {"Zr1": {"Vzz_1e21_V_per_m2": -10.1, "asymmetry": 0.07, "isotope": "91Zr", "quadrupole_coupling_size_MHz": 43.1, "highest_NQR_line_MHz": 12.9}, "Zr2": {"Vzz_1e21_V_per_m2": -7.2, "asymmetry": 0.61, "isotope": "91Zr", "quadrupole_coupling_size_MHz": 30.6, "highest_NQR_line_MHz": 8.64}, "Pd": {"Vzz_1e21_V_per_m2": -3.34, "asymmetry": 0.18, "isotope": "105Pd", "quadrupole_coupling_size_MHz": 53.3, "highest_NQR_line_MHz": 15.9}, "Zn1": {"Vzz_1e21_V_per_m2": -4.68, "asymmetry": 0.17, "Vzz_axis": "along a", "isotope": "67Zn", "quadrupole_coupling_size_MHz": 13.8, "highest_NQR_line_MHz": 4.12}, "Zn2": {"Vzz_1e21_V_per_m2": -2.83, "asymmetry": 0.41, "Vzz_axis": "along a", "isotope": "67Zn", "quadrupole_coupling_size_MHz": 8.35, "highest_NQR_line_MHz": 2.43}, "Zn3": {"Vzz_1e21_V_per_m2": 3.86, "asymmetry": 0.58, "Vzz_axis": "at 52° to its shortest bond (to Zn)", "isotope": "67Zn", "quadrupole_coupling_size_MHz": 11.4, "highest_NQR_line_MHz": 3.23}}}, "structure": {"cell": {"a": 4.193, "b": 8.643, "c": 12.277}, "sites": [["Zr", "2a", 0, 0, 0], ["Zr", "4i", 0, 0, 0.2971], ["Pd", "4h", 0, 0.176, 0.5], ["Zn", "2d", 0.5, 0, 0.5], ["Zn", "8l", 0, 0.2794, 0.1363], ["Zn", "8l", 0, 0.3632, 0.3398]], "relaxed_in": "r²SCAN", "starting_structure": "a calculated one from the Alexandria database"}, "ground_state": {"method": "r²SCAN", "program": "our DFT code", "energy_above_hull_meV_per_atom": 32, "magnetic_order": "none"}, "notes_on_the_results": {"notes": ["At Zr1, Zr2 and Pd, a coarser mesh of k-points may change the gradient by up to a quarter, or by 0.04 × 10²¹ V/m² where it is small."]}, "run_times": {"this_property": ["Our DFT code, r²SCAN single point with electric field gradients, 2 runs (14 atoms): 17 s (400 k-points) and 20 s (864 k-points) on 16 vCPUs."]}}